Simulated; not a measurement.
{"formula": "MnIn2Cl4", "space_group": "Pbam", "property": "magnetocrystalline anisotropy and orbital moments", "method": {"name": "r²SCAN with spin–orbit coupling, in the projected form, by second variation, without the spins' canting", "program": "dft", "known_error": "On insulators with first-row d³ or high-spin d⁵ ions in our tests, it missed the measured anisotropy by up to 0.35 meV per magnetic atom. On eight of those in the DFT code, second variation missed by up to 0.13 meV, which was half of that crystal's measured value, and gave the wrong sign for one with a tiny anisotropy. r²SCAN has no unique form for spins that can tilt. On 60 random magnets with small cells, in the DFT code but with older PAW data and coarser k-meshes, the spin–orbit part in its multicollinear form, which we trust less, differed from the projected form's by a median of 21%, and had the other sign for 6."}, "notes": ["These values belong to the calculated collinear order, which may well not be the real one, and another order would have others.", "The anisotropy is for 0 K, and includes the dipolar energy. We haven't tested the orbital moments against measurements.", "An element's sites are numbered as they come in the structure.", "The remaining notes are on the crystal's structure and ground state.", "In our tests on five chlorides and bromides, the gap in r²SCAN with a U was up to 1.5 eV too narrow.", "r²SCAN+U+rVV10 can choose the wrong magnetic order, or give one to a crystal that really has none."], "caution": "Some of these results are doubtful; see the notes after them.", "values": {"anisotropy_constant_MJ_per_m3": 0.056, "anisotropy_energy_meV_per_magnetic_atom": 0.065, "easy_axis": "c", "hard_axis": "b", "direction_is_clear_of_the_known_error": false, "orbital_moments_μB": {"spins along c": {"Mn": 0.005}, "spins along a": {"Mn": 0.005}}}, "structure": {"cell": {"a": 8.559, "b": 11.319, "c": 3.797}, "sites": [["Mn", "2a", 0, 0, 0], ["In", "4h", 0.0699, 0.332, 0.5], ["Cl", "4g", 0.1451, 0.8083, 0], ["Cl", "4h", 0.1713, 0.0808, 0.5]], "relaxed_in": "r²SCAN+U+rVV10 (U = 1.7 eV on Mn)", "starting_structure": "a calculated one from the Alexandria database"}, "ground_state": {"method": "r²SCAN+U+rVV10", "program": "dft", "energy_above_hull_meV_per_atom": 8, "magnetic_order": "antiferromagnetic"}, "notes_on_the_results": {"notes": ["In the calculated order, spins are parallel out to 3.80 Å, and opposed in all of the Mn–Mn pairs at 7.10 Å and in none at 7.59 Å. The real crystal's pattern can be another.", "Spin–orbit coupling is added to the collinear state by second variation. In r²SCAN the spin moments within atomic spheres are Mn ±4.43, Cl2 ±0.06 μB. This calculation leaves out the U, so its moments and gap differ from the ground state's. Without spin–orbit coupling, and on a rough k-mesh, the gap is about 1.9 eV.", "The easiest direction comes out as c. Spins along a cost 0.065 meV per magnetic atom more, and along b, the hardest, 0.087. The barrier between the first two is K = 0.056 MJ/m³. In our tests on insulators semilocal functionals have missed by as much as this K, so which direction is easiest is in some doubt.", "In meV per magnetic atom, the energy along a less that along c is made of −0.007 from spin–orbit coupling in second variation and +0.072 from the dipolar fields between the atoms (without a sample's shape). Half the change in each element's spin–orbit energy is Mn −0.003, In +0.002, Cl −0.006. That splits what two elements cause together equally between them, and would add up to the first part if second order were exact.", "Orbital moments are means over a site's atoms, projected on orthogonalised (Löwdin) atomic orbitals, in second variation, and positive where parallel to the atom's spin.", "The dipolar part is summed over the spin density of the run without spin–orbit coupling. It leaves out each atom's field on itself, taking an atom to be all the points that lie nearest to it. With touching spheres as the atoms, it would be +0.070 meV per magnetic atom, in place of +0.072.", "In its projected form, r²SCAN sees the spin density only along the direction that is being tested, so a tilt of the spins away from that direction has no exchange field. Symmetry lets the spins cant when they lie along some of these directions. The projected form leaves out the energy of that canting, which can exceed the whole anisotropy, and reverse its sign. Second variation in the multicollinear form, which includes canting but can also give an ion a false anisotropy, above all one of spin ½, would make the whole energy along a less that along c +0.066 meV per magnetic atom, in place of +0.065.", "The finest k-mesh has 240 points, with a smearing of 0.05 eV. The directions are compared by their free energies at that smearing. The PAW data and the cutoff, of 528 eV, are the defaults of the DFT code."]}, "run_times": {"this_property": ["r²SCAN single point (14 atoms, 30 k-points, spin-polarised): 9 s on 4 vCPUs (Intel Xeon).", "NumPy and SciPy, dipolar sum over the spin density: 9 s on 4 vCPUs (Intel Xeon).", "r²SCAN single point with force-theorem magnetic anisotropy, continued from the converged state, 3 runs (14 atoms, 30 k-points, spin-polarised): from 42 s to 2.2 min (240-point k-mesh for the non-self-consistent bands) on 4 vCPUs (Intel Xeon), summing to 4.4 min.", "Together these used 19 vCPU-minutes."]}}